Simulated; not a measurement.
{"formula": "C20H12CuN2O4", "space_group": "C2/c", "property": "vacancy", "of": {"defect": "O vacancy", "site": ["O", "8f", 0.0928, 0.4774, 0.2242], "charge": 0}, "method": {"name": "r²SCAN+rVV10 supercell, relaxed in a fixed cell", "program": "dft", "known_error": "In 25 pure metals the vacancy's energy was 0.3 eV from the measured one on average and up to 1.1 eV off, and O's in twelve oxides 0.8 eV and up to 1.9; no alloy or metallic compound was checked, and of magnetic compounds only two oxides, whose O vacancies were 0.3 and 0.9 eV too high."}, "notes": ["It is in a ferromagnetic supercell of 78 atoms that repeats every 8.7 Å.", "In the compound the chemical potential of O is at most its element's, and wherever it is lower, the vacancy costs less by as much.", "Only the neutral defect was calculated, though in a crystal with a gap a charged one may cost less.", "An element's sites are numbered in the order in which the structure lists them.", "The remaining notes are on the crystal's structure and ground state.", "r²SCAN binds monovalent Cu in oxides too weakly against divalent Cu and the metal, by about 0.1 eV for each Cu atom in our test against measurement. So it makes Cu₂O unstable against CuO and Cu, though the real one is stable.", "Without a U, the gap in r²SCAN+rVV10 of a compound with moments on an open d shell can be several times too narrow.", "r²SCAN+rVV10 can choose the wrong magnetic order, or give one to a crystal that really has none."], "caution": "Some of these results are doubtful; see the notes after them.", "values": {"formation_energy_with_its_atom_put_in_its_element_eV": 4.08, "the_same_with_no_atom_moved_eV": 4.65, "element_as": "O₂ molecules", "change_of_net_moment_muB": null}, "structure": {"cell": {"a": 13.092, "b": 11.524, "c": 12.188, "beta": 111.05}, "sites": [["N", "8f", 0.0955, 0.2374, 0.2201], ["H", "8f", 0.0136, 0.3376, 0.6622], ["H", "8f", 0.0208, 0.3564, 0.4651], ["H", "8f", 0.1076, 0.1879, 0.7978], ["H", "8f", 0.157, 0.1935, 0.3954], ["H", "8f", 0.2249, 0.0646, 0.9586], ["H", "8f", 0.206, 0.4442, 0.6253], ["Cu", "4e", 0, 0.3568, 0.25], ["C", "8f", 0.0321, 0.2921, 0.0175], ["C", "8f", 0.0359, 0.2802, 0.907], ["C", "8f", 0.0991, 0.2222, 0.1105], ["C", "8f", 0.1049, 0.1967, 0.8853], ["C", "8f", 0.1621, 0.1775, 0.3098], ["C", "8f", 0.1706, 0.1274, 0.9741], ["C", "8f", 0.1707, 0.1386, 0.0896], ["C", "8f", 0.175, 0.4892, 0.3203], ["C", "8f", 0.2382, 0.0985, 0.2975], ["C", "8f", 0.2423, 0.0766, 0.188], ["O", "8f", 0.0928, 0.4774, 0.2242], ["O", "8f", 0.1881, 0.4336, 0.4114]], "relaxed_in": "r²SCAN+rVV10", "starting_structure": "a measured one from the Crystallography Open Database"}, "ground_state": {"method": "r²SCAN+rVV10", "program": "dft", "energy_above_hull_meV_per_atom": 228, "magnetic_order": "ferromagnetic", "kind_of_order_is_decided_in_this_method": false}, "notes_on_the_results": {"notes": ["Those differ slightly, which adds to the error of any difference between the runs, and can by itself fail a check.", "Of the sites that DFT relaxed, the cheapest is O1.", "Relaxing moves the nearest atom, C, by 0.14 Å outwards. The distances that shorten by 0.4 Å or more, to under 3.6 Å, are 1 C–Cu from 2.63 to 2.02 Å, 1 C–Cu from 4.07 to 3.23 Å, 1 Cu–H from 4.22 to 3.16 Å, 1 H–O from 2.89 to 2.49 Å, 1 C–H from 3.56 to 3.09 Å, 1 C–H from 3.74 to 3.21 Å and 6 more, which may include new bonds. One further H atom moves by 0.6 Å.", "It changes the crystal's net moment by −2.00 μB. The supercell loses most of its net moment, so a lone defect's effect on the moment may be very different. The crystal's gap in r²SCAN+rVV10 is 1.72 eV, and the vacancy leaves 1.0 electrons in it, about 0.8 eV above the valence band.", "A learned potential (PET-OMat) gave DFT its first guesses, and found no other low minimum by pushing the atoms around this vacancy. From the undistorted crystal, DFT reached the same energy. Also relaxed: O2, 0.63 eV higher (its largest move is O's 0.19 Å and its highest filled level lies about 0.9 eV above the valence band).", "The remaining notes are on the crystal's structure and ground state.", "The crystal's relaxation moved far from the starting structure.", "Its cell's c ends 8% shorter than in the measured structure from which it began. The calculation leaves out thermal and zero-point expansion.", "The magnetic order is undecided, since the lowest states are too close to rank with confidence."]}, "run_times": {"this_property": ["The learned potential PET-OMat, relaxations of a supercell with a vacancy (77 atoms, 2 defect positions): 3.8 min on 16 vCPUs (Intel Xeon).", "r²SCAN+rVV10 relaxation in a fixed cell, 2 runs (77 atoms, 9 k-points, spin-polarised, 10 steps): 6.5 to 8.0 min each on 16 vCPUs (AMD EPYC).", "r²SCAN+rVV10 single point, 5 runs (spin-polarised): from 14 s (78 atoms, 9 k-points) to 35 s (77 atoms, 9 k-points) on 16 vCPUs, summing to 2.2 min.", "r²SCAN+rVV10 relaxation in a fixed cell, 2 runs (9 k-points, spin-polarised): 77 s (78 atoms, 9 steps) and 91 s (77 atoms, 12 steps) on 16 vCPUs (AMD EPYC).", "Together these used 6.2 vCPU-hours.", "Its runs, timed or not, include those on the perfect crystal, but not any shared ones behind its element's energy."]}}